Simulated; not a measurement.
{"formula": "Ba6ZnIn", "space_group": "I4/mmm", "property": "Bader charges", "method": {"name": "r²SCAN, with Bader's analysis of the density", "program": "our DFT code", "known_error": "In our tests on over 100 crystals, our DFT code's and VASP's mean charges of an element differed by 0.01 e in the median, and by about 0.3 e at most, in perchlorates, where our DFT code's match a calculation with all the electrons."}, "notes": ["Sites are numbered by element in the order of the structure's list, and are given only where an element's atoms differ by 0.05 e or more.", "A Bader charge is not an oxidation state: in a salt it's usually smaller, and in an alloy it also counts how the atoms share the space.", "Our own script averages the atoms' charges, and gives any maximum of the density on a bond between two like atoms of a non-metal or metalloid to those atoms.", "The remaining notes are on the crystal's structure and ground state.", "r²SCAN can give a metal moments that are too large, or that the real one lacks, and can choose the wrong order."], "caution": "Some of these results are doubtful; see the notes after them.", "values": {"mean_charges_e": null}, "structure": {"cell": {"a": 6.044, "c": 22.5}, "sites": [["Ba", "4e", 0, 0, 0.2538], ["Ba", "8g", 0, 0.5, 0.0863], ["Zn", "2a", 0, 0, 0], ["In", "2b", 0, 0, 0.5]], "relaxed_in": "r²SCAN", "starting_structure": "a calculated one from the Alexandria database"}, "ground_state": {"method": "r²SCAN", "program": "our DFT code", "energy_above_hull_meV_per_atom": 34, "magnetic_order": "ferromagnetic", "kind_of_order_is_decided_in_this_method": false}, "notes_on_the_results": {"notes": ["A run for this analysis departs from the ground state's: a moment differs by 0.17 μB. So one of the two isn't converged, or they are in different states. For that reason its figures, which follow, don't count as the crystal's values.", "Bader charges, in e, as each element's mean: Ba +0.52, Zn −1.32 and In −1.79.", "Where an element's atoms differ, their charges by site are: Ba1 −0.10 and Ba2 +0.83.", "The atoms' regions have mean volumes, in Å³, of: Ba 51.4, Zn 46.8 and In 55.8.", "The remaining notes are on the crystal's structure and ground state.", "The magnetic order is undecided, since a rougher run with opposed spins, which are slight within the atomic spheres, ended near or below parallel spins and wasn't followed up."]}, "run_times": {"this_property": ["Our DFT code, r²SCAN single point with Bader charges, 2 runs (8 atoms, 243 k-points, spin-polarised): 66 s to 1.7 min each on 16 vCPUs (AMD EPYC)."]}}